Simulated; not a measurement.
{"formula": "Zr5Al", "space_group": "P4/mmm", "property": "Bader charges", "method": {"name": "r²SCAN, with Bader's analysis of the density", "program": "our DFT code", "known_error": "In our tests on over 100 crystals, our DFT code's and VASP's mean charges of an element differed by 0.01 e in the median, and by about 0.3 e at most, in perchlorates, where our DFT code's match a calculation with all the electrons."}, "notes": ["Sites are numbered by element in the order of the structure's list, and are given only where an element's atoms differ by 0.05 e or more.", "A Bader charge is not an oxidation state: in a salt it's usually smaller, and in an alloy it also counts how the atoms share the space.", "Our own script averages the atoms' charges, and gives any maximum of the density on a bond between two like atoms of a non-metal or metalloid to those atoms.", "Electrons between the atoms, as in an electride, count as an atom's unless the density has a maximum there."], "caution": "The crystal's structure or ground state is in some doubt; see the notes after the results.", "values": {"mean_charges_e": {"Zr": 0.21, "Al": -0.97}, "charges_of_unlike_sites_e": {"Zr1": -0.01, "Zr2": 0.38, "Zr3": 0.15}, "mean_basin_volumes_Å3": {"Zr": 21.9, "Al": 22.6}, "electrons_outside_the_atoms_per_formula_unit": 0.07}, "structure": {"cell": {"a": 3.166, "c": 13.19}, "sites": [["Zr", "1a", 0, 0, 0], ["Zr", "2g", 0, 0, 0.3496], ["Zr", "2h", 0.5, 0.5, 0.1732], ["Al", "1d", 0.5, 0.5, 0.5]], "relaxed_in": "r²SCAN", "starting_structure": "a calculated one from the Alexandria database"}, "ground_state": {"method": "r²SCAN", "program": "our DFT code", "energy_above_hull_meV_per_atom": 95, "magnetic_order": "none"}, "notes_on_the_results": {"notes": ["The density has maxima away from the nuclei, whose 0.07 electrons per formula unit belong to no atom.", "The remaining notes are on the crystal's structure and ground state.", "Another structure of this formula, one from Alexandria in space group Cmmm, lies 58 meV per atom below the crystal."]}, "run_times": {"this_property": ["Our DFT code, r²SCAN single point with Bader charges (6 atoms, 676 k-points): 1.8 min on 4 vCPUs (Intel Xeon)."]}}